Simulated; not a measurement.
{"formula": "La2Ir4GaP3", "space_group": "P-4m2", "property": "Mössbauer parameters", "of": {"nucleus": "193Ir"}, "method": {"name": "r²SCAN", "program": "dft", "known_error": "These runs use's own PAW data, which differ from the ground state's."}, "notes": ["Spin–orbit coupling is left out, which can move the gradients at and beside Ir. In our tests it moved some heavy elements' by next to nothing, and Bi's in Bi₂Se₃ by over half."], "structure": {"cell": {"a": 4.161, "c": 9.987}, "sites": [["La", "2g", 0, 0.5, 0.2541], ["Ir", "1a", 0, 0, 0], ["Ir", "1b", 0.5, 0.5, 0], ["Ir", "2g", 0, 0.5, 0.631], ["Ga", "1c", 0.5, 0.5, 0.5], ["P", "1d", 0, 0, 0.5], ["P", "2g", 0, 0.5, 0.8657]], "relaxed_in": "r²SCAN", "starting_structure": "a calculated one from the Alexandria database"}, "values": {"sites": {"Ir1": {"isomer_shift_mm_per_s": -0.94, "quadrupole_splitting_mm_per_s": -2.52, "Vzz_1e21_V_per_m2": -16.4, "asymmetry": 0, "Vzz_axis": "along c"}, "Ir2": {"isomer_shift_mm_per_s": -0.92, "quadrupole_splitting_mm_per_s": -2.08, "Vzz_1e21_V_per_m2": -13.5, "asymmetry": 0, "Vzz_axis": "along c"}, "Ir3": {"isomer_shift_mm_per_s": 0.54, "quadrupole_splitting_mm_per_s": 1.97, "Vzz_1e21_V_per_m2": 12.7, "asymmetry": 0.22, "Vzz_axis": "at right angles to c"}}, "mean_isomer_shift_mm_per_s": -0.19}, "ground_state": {"method": "r²SCAN", "program": "dft", "energy_above_hull_meV_per_atom": 58, "magnetic_order": "none"}, "notes_on_the_results": {"notes": ["The parameters are for atoms at rest. Velocities are for the γ ray of 73 keV. The splitting has the sign of eQVzz, for the ground level's tabulated quadrupole moment Q of +751 mb (Stone, IAEA, INDC(NDS)-0833, 2021). A site's number counts its element's sites in the structure's order.", "By Löwdin's projections in the DFT code, Ir1's d orbitals hold 8.03 electrons, and dxy + dx²−y² − (dxz + dyz)/2 − dz² is −0.21, with z along the axis of Vzz; Ir2's d orbitals hold 8.03 electrons, and dxy + dx²−y² − (dxz + dyz)/2 − dz² is −0.19, with z along the axis of Vzz; Ir3's d orbitals hold 8.10 electrons, and dxy + dx²−y² − (dxz + dyz)/2 − dz² is −0.03, with z along the axis of Vzz. These counts move charge from anions to cations, so they compare only between sites with like neighbours, and to about 0.03 electron. A positive imbalance makes Vzz more positive, but uneven p orbitals, which aren't counted, often outweigh it.", "The isomer shift is against Ir metal, from the density at the nucleus by a straight line that is fitted to the measured shifts of 7 sites. So few sites make the known error itself unsure, and five of them are complex ions, which we calculated in salts of our own choice."]}, "run_times": {"this_property": ["r²SCAN single point with electric field gradients (10 atoms, 2,352 k-points): 2.0 min on 4 vCPUs (Intel Xeon).", "r²SCAN single point with electric field gradients on a coarser k-mesh as a check (10 atoms, 1,152 k-points): 34 s on 4 vCPUs (Intel Xeon).", "r²SCAN single point (10 atoms, 576 k-points): 44 s on 4 vCPUs (AMD EPYC).", "Together these used 13 vCPU-minutes."]}}